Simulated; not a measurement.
{"formula": "CaCu2SiS4", "space_group": "I-42m", "property": "infrared spectrum", "method": {"name": "r²SCAN, from the harmonic vibrations at Γ and the Born charges", "program": "dft", "known_error": "In our tests of r²SCAN on 200 measured infrared and Raman lines of 41 crystals, half of the frequencies were within 1.6% and nine in ten within 7%, soft ones worst, but no intensity was compared with a measurement."}, "notes": ["By symmetry, the optical modes are 2A1 + 2B1, seen in Raman spectra alone; 4B2 + 6E, seen in both Raman and infrared spectra; and A2, seen in neither.", "Only a few kinds of bond are examined in naming a mode's motion, so it may also stretch others.", "The lines are at their harmonic, transverse frequencies. Stability away from Γ wasn't calculated. Intensities are areas, averaged over directions and for a mole of the formula as it's written. A relative one has the largest as 100, and is null where symmetry forbids the line. Brackets give the direction of the field that is absorbed. Only the main shares of the kinetic energy are given.", "The remaining notes are on the crystal's structure and ground state.", "r²SCAN puts Cu's and Ag's filled d levels too high, so such a compound's gap is typically 0.6 to 1.1 eV too narrow, and can close."], "values": {"infrared_active_lines": 10, "strongest_line_cm-1": 515, "its_intensity_km_per_mol": 1009, "total_intensity_km_per_mol": 2721, "highest_polar_longitudinal_frequency_cm-1": 550, "lines": [{"frequency_cm-1": 67, "symmetry": "E (⊥ c)", "relative_intensity": 0, "raman_active": true, "kinetic_energy": "S 37%, Cu 34%, Ca 28%"}, {"frequency_cm-1": 74, "symmetry": "B1", "relative_intensity": null, "raman_active": true, "kinetic_energy": "Cu 98%"}, {"frequency_cm-1": 89, "symmetry": "B2 (∥ c)", "relative_intensity": 6, "raman_active": true, "kinetic_energy": "Ca 73%, Cu 19%"}, {"frequency_cm-1": 109, "symmetry": "E (⊥ c)", "relative_intensity": 0, "raman_active": true, "kinetic_energy": "Cu 87%"}, {"frequency_cm-1": 146, "symmetry": "B2 (∥ c)", "relative_intensity": 11, "raman_active": true, "kinetic_energy": "Cu 42%, S 41%"}, {"frequency_cm-1": 196, "symmetry": "E (⊥ c)", "relative_intensity": 15, "raman_active": true, "kinetic_energy": "S 48%, Cu 29%"}, {"frequency_cm-1": 240, "symmetry": "A1", "relative_intensity": null, "raman_active": true, "kinetic_energy": "S 100%"}, {"frequency_cm-1": 246, "symmetry": "E (⊥ c)", "relative_intensity": 50, "raman_active": true, "kinetic_energy": "S 54%, Ca 44%"}, {"frequency_cm-1": 263, "symmetry": "A2", "relative_intensity": null, "raman_active": false, "kinetic_energy": "S 100%"}, {"frequency_cm-1": 271, "symmetry": "B1", "relative_intensity": null, "raman_active": true, "kinetic_energy": "S 98%"}, {"frequency_cm-1": 285, "symmetry": "E (⊥ c)", "relative_intensity": 7, "raman_active": true, "kinetic_energy": "S 73%"}, {"frequency_cm-1": 303, "symmetry": "B2 (∥ c)", "relative_intensity": 18, "raman_active": true, "kinetic_energy": "S 74%, Si 18%"}, {"frequency_cm-1": 407, "symmetry": "A1", "relative_intensity": null, "raman_active": true, "kinetic_energy": "S 100%"}, {"frequency_cm-1": 514, "symmetry": "B2 (∥ c)", "relative_intensity": 62, "raman_active": true, "kinetic_energy": "Si 60%, S 40%", "motion": "stretches Si–S"}, {"frequency_cm-1": 515, "symmetry": "E (⊥ c)", "relative_intensity": 100, "raman_active": true, "kinetic_energy": "Si 57%, S 43%", "motion": "stretches Si–S"}]}, "structure": {"cell": {"a": 5.876, "c": 9.074}, "sites": [["Ca", "2a", 0, 0, 0], ["Cu", "4d", 0, 0.5, 0.25], ["Si", "2b", 0, 0, 0.5], ["S", "8i", 0.2064, 0.2064, 0.3614]], "relaxed_in": "r²SCAN", "starting_structure": "a calculated one from the Alexandria database"}, "ground_state": {"method": "r²SCAN", "program": "dft", "energy_above_hull_meV_per_atom": 42, "magnetic_order": "none"}, "notes_on_the_results": {"notes": ["The Born charges, as means over directions and each element's atoms, are 2.61 for Ca, 0.69 for Cu, 3.00 for Si and −1.75 for S. A line's dipole needn't follow from the mean Born charges, since their principal values run from −2.48 to −1.25 for S."]}, "run_times": {"this_property": ["r²SCAN DFPT Γ-point phonons, permittivity and Born charges with their ground state (8 atoms, 5×5×5 k-mesh, further k-points of its own for the field's response): 14 s on 16 vCPUs (AMD EPYC)."]}}